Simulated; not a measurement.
{"formula": "Ba4CrTa3O12", "space_group": "Im-3m", "property": "magnetic ground state among collinear orders", "method": {"name": "r²SCAN+U (U = 1 eV on Cr)", "program": "dft", "known_error": "On oxides and halides with a U in our tests, it told rightly whether a magnet has a net moment or is an antiferromagnet in 158 of 184, missed measured ordered moments by 0.3 μB on average, and gave an order to 10 of 11 that really have none. Its competing phases and elements may have used any of our builds. Put on one zero, their energies agreed within 0.13 meV per atom in nine of ten, but about one magnetic run in fifty ended in another state."}, "notes": ["The moments are spins alone, and a site's is that within a sphere whose radius is about 0.4 of its atom's shortest bond.", "The values with spin–orbit coupling rest on a further run, with no atom moved and the spins started along c. All the others leave it out."], "caution": "Some of these results are doubtful; see the notes after them.", "values": {"magnetic_order": "ferromagnetic", "kind_of_order_is_decided_in_this_method": true, "net_moment_μB_per_formula_unit": 1.0, "magnetisation_T": 0.043, "site_moments_μB": {"Cr": 2.3, "Ta": -0.23}, "spin_polarisation_at_fermi_level_percent": -94, "whole_band_gap_of_the_insulating_spin_eV": 3.2, "with_spin_orbit": {"sizes_of_spin_moments_μB": {"Cr": 2.31, "Ta": 0.21}, "net_spin_moment_μB_per_formula_unit": 1.18}, "without_it_on_the_same_k_points": {"sizes_of_spin_moments_μB": {"Cr": 2.3, "Ta": 0.23}, "net_spin_moment_μB_per_formula_unit": 1.06}, "list_of_orders": [{"order": "parallel spins", "energy_meV_per_magnetic_atom": 0}, {"order": "spins opposed in all of the Cr–Cr pairs at 7.04 Å", "energy_meV_per_magnetic_atom": 75}, {"order": "spins opposed in 1/4 of the Cr–Cr pairs at 7.04 Å", "energy_meV_per_magnetic_atom": 78}, {"order": "spins opposed in half of the Cr–Cr pairs at 7.04 Å", "energy_meV_per_magnetic_atom": 120}]}, "structure": {"cell": {"a": 8.132}, "sites": [["Ba", "8c", 0.25, 0.25, 0.25], ["Cr", "2a", 0, 0, 0], ["Ta", "6b", 0, 0.5, 0.5], ["O", "12d", 0.25, 0, 0.5], ["O", "12e", 0.2524, 0, 0]], "relaxed_in": "r²SCAN+U (U = 1 eV on Cr)", "starting_structure": "a calculated one from the Alexandria database"}, "ground_state": {"method": "r²SCAN+U", "program": "dft", "energy_above_hull_meV_per_atom": 65}, "notes_on_the_results": {"notes": ["By their coarse meshes of k-points, the list's energies can be several meV off.", "The polarisation is averaged over about 0.1 eV, and is negative since it favours the minority spin.", "The lowest calculated mixture of competing phases rests on the fitted energy of Cr, with which that metal's compounds are usually off by 0.1 eV for each of its atoms, and seldom by over 0.3. Alloys and other metal-rich compounds of Cr are left out in r²SCAN+U, and one of them might lower the mixture.", "The pairs that O bridges at over 140° are Cr–O–Ta at 4.07 Å (180°), all opposed; and Ta–O–Ta at 4.07 Å (180°), all parallel.", "This is the lowest state found from seven collinear starts. The list's distances and energies, per Cr, are from rougher runs with fewer k-points, on the structure relaxed from parallel spins. With the two compared states relaxed and with the full k-points, the best other state lies 84 meV per Cr higher. The list leaves out the state without moments, which lies at +1855.", "The electrons with a U may settle in several states, and this is the lowest that a search found in this cell. A run that starts from free atoms' orbitals, with high parallel spins, ends instead in another metallic state. That lies 7 meV per atom above the lowest state that a search of the orbitals finds, with both on a starting guess that a learned potential had relaxed and DFT hadn't.", "The ground state's Fermi level lies about 1.0 eV above a gap of about 2.1 eV, with 2 electrons between them for every 20 atoms. It is a half-metal, with its gap in the majority spin. The polarisation's average reaches an edge of that gap, so the polarisation isn't a half-metal's 100% in the other spin, and the crystal may only be near one.", "The crystal comes out as a metal with its U, which suits insulators: a U favours moments, and an order of charges or orbitals that would open a gap can be missed."]}}